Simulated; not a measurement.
{"formula": "Ag4CdSi2S7", "space_group": "Cc", "property": "point defect", "of": {"defect": "Ag vacancy", "site": ["Ag", "4a", 0.219, 0.3033, 0.077]}, "method": {"name": "DD-RSH-CAM supercell at one k-point, with the atoms held where r²SCAN left them after a search in PBEsol, and corrected for its size", "program": "VASP 6.6.1, with our DFT code for the band gap and the permittivities, and pydefect 0.10.1 for the correction"}, "notes": ["Only the nearest neighbours are listed, so longer bonds may be left out.", "The remaining notes are on the crystal's structure and ground state.", "r²SCAN puts Cu's and Ag's filled d levels too high, so such a compound's gap is typically 0.6 to 1.1 eV too narrow, and can close."], "caution": "Some of these results are doubtful; see the notes after them.", "values": {"host_band_gap_eV": 2.9, "stable_charges": [1, -1], "transition_levels": [{"charges": "+1/-1", "above_valence_band_eV": 0.64, "below_conduction_band_eV": 2.27}]}, "structure": {"cell": {"a": 17.219, "b": 6.712, "c": 10.566, "beta": 93.35}, "sites": [["Ag", "4a", 0, 0.1034, 0], ["Ag", "4a", 0.0675, 0.2875, 0.3618], ["Ag", "4a", 0.219, 0.3033, 0.077], ["Ag", "4a", 0.2705, 0.1688, 0.46], ["Cd", "4a", 0.426, 0.1659, 0.1719], ["Si", "4a", 0.1362, 0.1856, 0.7157], ["Si", "4a", 0.3457, 0.3276, 0.7883], ["S", "4a", 0.0475, 0.3237, 0.8185], ["S", "4a", 0.1088, 0.1121, 0.1717], ["S", "4a", 0.1591, 0.3472, 0.5535], ["S", "4a", 0.2416, 0.1769, 0.8528], ["S", "4a", 0.3173, 0.3661, 0.2633], ["S", "4a", 0.3861, 0.1952, 0.6218], ["S", "4a", 0.4312, 0.2795, 0.9381]], "relaxed_in": "r²SCAN", "starting_structure": "a guess, made by putting other elements into another crystal's structure, and relaxing or resizing it with learned potentials"}, "ground_state": {"method": "r²SCAN", "program": "our DFT code", "energy_above_hull_meV_per_atom": 5, "magnetic_order": "none"}, "notes_on_the_results": {"notes": ["Charges from +1 to −1 were calculated, in a supercell of 84 atoms whose images lie 10.6 Å apart. There, at one mean-value k-point, away from Γ, VASP relaxed ten defect structures with PBEsol, and then, with r²SCAN, the best at each charge that the defect held. A relaxation stops, often at its first step in the second functional, once it is predicted to gain under 4 meV more in the first or 8 meV in the second, and that gain is counted. One that runs out of steps may have up to 50 meV left. The size correction (after Kumagai and Oba) uses a static permittivity of 9.4 to 9.5 by axis. Of three sites it is on the one that is lowest at a charge of −1, by 0.10 and 0.13 eV in PBEsol. Its other charges were started only there, and on another site its levels may differ. Of the four sites that Ag has, only three were calculated.", "VASP then ran DD-RSH-CAM on three of the defect's structures and on the perfect cell, with the atoms held. Those are the states that were stable in r²SCAN or might become so, and the hybrid hasn't tested any other charge. The valence-band top is the perfect cell's highest level, moved by r²SCAN's step from its k-point to the true top, and the gap of 2.9 eV is DD-RSH-CAM's by our DFT code. DD-RSH-CAM's share of exact exchange falls from 100% at short range to 17% at long range, which is the inverse of the crystal's electronic permittivity, and is half way between at 0.4 Å.", "As the Fermi level rises through the gap, the defect's charge goes from +1 to −1. (+1/−1) lies 0.64 eV above the valence-band top and 2.27 eV below the conduction-band bottom. It takes more than one electron at once (negative U), and there the charge 0 lies 0.33 eV higher.", "Counting from the valence-band top, the study from r²SCAN's energies, in HSE06's gap of 2.4 eV, has (+1/0) not settled; (0/−1) not settled. Not all of that study's levels are settled.", "At a charge of −1, its 4 nearest S (at first 2.56 Å away) move by up to 0.2 Å inwards. At a charge of +1, one S atom nearby moves 1.0 Å, and then has 1 S at 2.09 Å and 1 Si at 2.18 Å, while one other S atom moves 0.9 Å."], "on_the_method": {"known_error": "This sort of defect wasn't checked systematically, but donors' levels deeper than 0.1 eV were 0.4 eV from measured ones on average, and anion vacancies' 0.2 eV."}}, "run_times": {"this_property": ["Our DFT code, r²SCAN DFPT permittivity and Born charges with their ground state (28 atoms, 24 k-points, further k-points of its own for the field's response): 2.7 min on 16 vCPUs (AMD EPYC).", "Our DFT code, RPA@r²SCAN dielectric matrix at one q-point with its ground state (28 atoms, 3 k-points, 2,543 empty bands, 100 eV screening cutoff): 9.4 min on 16 vCPUs (AMD EPYC).", "Our DFT code, DD-RSH-CAM single point (28 atoms, 30 k-points): 5.3 min on 32 vCPUs (AMD EPYC).", "Our DFT code, DD-RSH-CAM's screened stand-in single point with band energies (28 atoms, 30 k-points, bands at 2 k-points): 7.7 min on 32 vCPUs (AMD EPYC).", "Our DFT code, r²SCAN single point (28 atoms, 24 k-points): 44 s on 4 vCPUs (AMD EPYC).", "Our DFT code, HSE06 single point with band energies (28 atoms, 30 k-points, bands at 2 k-points): 7.4 min on 32 vCPUs (AMD EPYC).", "Our DFT code, r²SCAN single point with band energies (28 atoms, 36 k-points, bands at 4 k-points): 16 s on 16 vCPUs (AMD EPYC).", "Our DFT code, r²SCAN DFPT Γ-point phonons, permittivity and Born charges with their ground state (28 atoms, 24 k-points, further k-points of its own for the field's response): 5.5 min on 16 vCPUs (AMD EPYC).", "pydefect, finite-size charge corrections, 20 runs: 2 to 6 s each on 4 vCPUs, summing to 51 s.", "Its runs, timed or not, include those on the perfect crystal, and the semilocal search for the defect's structures."]}}